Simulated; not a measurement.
{"formula": "La3CBr5", "space_group": "C2/c", "property": "band gap", "method": {"name": "HSE06, without phonons or spin–orbit coupling, but for the values that name the coupling", "program": "dft", "known_error": "In our tests on 150 semiconductors to which it gave 1 to 4 eV, HSE06 missed the measured gap by 0.3 eV on average, and was up to about 1 eV too narrow in ionic ones."}, "notes": ["Coordinates of k are in the reciprocal axes of the conventional cell."], "caution": "The crystal's structure or ground state is in some doubt; see the notes after the results.", "structure": {"cell": {"a": 14.189, "b": 10.874, "c": 14.583, "beta": 106.74}, "sites": [["La", "8f", 0.1398, 0.477, 0.4059], ["La", "8f", 0.1488, 0.1388, 0.1749], ["La", "8f", 0.1516, 0.1671, 0.9124], ["C", "8f", 0.2463, 0.359, 0.9208], ["Br", "4a", 0, 0, 0], ["Br", "4e", 0, 0.3032, 0.25], ["Br", "4e", 0, 0.642, 0.25], ["Br", "4e", 0, 0.9777, 0.25], ["Br", "8f", 0.0396, 0.3411, 0.019], ["Br", "8f", 0.2281, 0.1107, 0.4068], ["Br", "8f", 0.2392, 0.1231, 0.728]], "relaxed_in": "r²SCAN+rVV10", "starting_structure": "a calculated one from the Materials Project"}, "values": {"band_gap_eV": 3.01, "gap_type": "indirect", "valence_top_at": "Γ", "conduction_bottom_at": "zone-boundary point k = (1, 0, 0)", "least_direct_gap_eV": 3.12, "least_direct_gap_at": "zone-boundary point k = (1, 0, 0)", "band_gap_with_spin_orbit_eV": 2.99}, "ground_state": {"method": "r²SCAN+rVV10", "program": "dft", "energy_above_hull_meV_per_atom": 0, "band_gap_eV": 2.45, "magnetic_order": "none"}, "notes_on_the_results": {"notes": ["The gap with spin–orbit coupling is HSE06's, less the 0.02 eV that the coupling takes from the gap in r²SCAN on this structure.", "The remaining notes are on the crystal's structure and ground state.", "Learned potentials relaxed some other structures of this formula and put them higher, and DFT didn't calculate them, so one may still be lower."]}, "run_times": {"this_property": ["HSE06 single point with band energies (36 atoms, 9 k-points, bands at 5 k-points): 50 s on 32 vCPUs (AMD EPYC).", "r²SCAN single point, 2 runs (36 atoms): 10 s (15 k-points) and 19 s (48 k-points) on 16 vCPUs (AMD EPYC).", "r²SCAN single point with band energies, 2 runs (36 atoms, 15 k-points): 22 s (bands at 23 k-points) and 52 s (bands at 34 k-points) on 16 vCPUs.", "r²SCAN+SOC single point with band energies (36 atoms, 15 k-points, with a search for the band edges over many further k-points): 71 s on 16 vCPUs (AMD EPYC).", "Together these used 73 vCPU-minutes.", "Of these, the runs added for a study of the band edges with spin–orbit coupling (methods run: r²SCAN, r²SCAN+SOC) used 46 vCPU-minutes.", "A calculation may also rest on runs that weren't added for it."]}}